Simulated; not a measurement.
{"formula": "Li2La3CmSb2O12", "space_group": "P1", "property": "band gap", "method": {"name": "HSE06, without phonons or spin–orbit coupling, but for the values that name the coupling", "program": "dft", "known_error": "We have no test on such magnets, and in our tests on four magnetic dioxides of actinides HSE06 missed the measured gap by 0.3 eV on average."}, "notes": ["The least direct gap is taken within one spin.", "That is with the moments along c, and is only an estimate, since a magnet's band edges may be other states in the two methods.", "Coordinates of k are in the reciprocal axes of the conventional cell.", "The remaining notes are on the crystal's structure and ground state.", "Nearly all the compounds of Cm from which the hull is built are copies of like elements' compounds, so a missing competing phase is likelier than usual.", "r²SCAN can choose the wrong magnetic order, or give one to a crystal that really has none."], "caution": "The crystal's structure or ground state is in some doubt; see the notes after the results.", "values": {"band_gap_eV": 5.67, "gap_type": "indirect", "valence_top_at": "zone-boundary point k = (0.5, 0, −0.5)", "conduction_bottom_at": "Γ", "least_direct_gap_eV": 5.8, "least_direct_gap_at": "Γ", "band_gap_with_spin_orbit_eV": 5.03}, "structure": {"cell": {"a": 5.59, "b": 5.75, "c": 7.955, "alpha": 90.01, "beta": 90.41, "gamma": 90.24}, "sites": [["Li", "1a", 0, 0, 0], ["Li", "1a", 0.49, 0.4997, 0.507], ["La", "1a", 0.0062, 0.5514, 0.2531], ["La", "1a", 0.4838, 0.0487, 0.2531], ["La", "1a", 0.9818, 0.4528, 0.7553], ["Cm", "1a", 0.5106, 0.9452, 0.7509], ["Sb", "1a", -0.0026, 0.003, 0.5063], ["Sb", "1a", 0.4915, 0.5014, 1.0015], ["O", "1a", 0.1009, 0.0306, 0.7447], ["O", "1a", 0.1855, 0.2881, 0.4541], ["O", "1a", 0.204, 0.31, 0.0474], ["O", "1a", 0.281, 0.8084, 0.4594], ["O", "1a", 0.3003, 0.7844, 0.0534], ["O", "1a", 0.4033, 0.5383, 0.7615], ["O", "1a", 0.584, 0.4728, 0.2423], ["O", "1a", 0.6777, 0.2156, 0.9486], ["O", "1a", 0.7103, 0.1932, 0.556], ["O", "1a", 0.7752, 0.7, 0.9568], ["O", "1a", 0.8006, 0.7226, 0.5573], ["O", "1a", 0.9054, 0.9761, 0.2652]], "relaxed_in": "r²SCAN", "starting_structure": "a guess, made by putting other elements into another crystal's structure, with its cell estimated from like compounds, by learned potentials and a fit to DFT's volumes"}, "ground_state": {"method": "r²SCAN", "program": "dft", "energy_above_hull_meV_per_atom": 3, "band_gap_eV": 4.28, "band_gap_with_spin_orbit_eV": 3.64, "magnetic_order": "ferromagnetic", "kind_of_order_is_decided_in_this_method": false}, "notes_on_the_results": {"notes": ["Both edges belong to the majority spin.", "The gap with spin–orbit coupling is HSE06's, less the 0.64 eV that the coupling takes from the gap in r²SCAN on this structure.", "The remaining notes are on the crystal's structure and ground state.", "The magnetic order is undecided, since the lowest states are too close to rank with confidence.", "The gap depends on the order: in r²SCAN and on the same k-points, another state, with opposed spins and no net moment, has a gap that is 0.07 eV wider."]}, "run_times": {"this_property": ["HSE06 single point with band energies (20 atoms, 24 k-points, bands at 5 k-points, spin-polarised): 6.2 min on 16 vCPUs (Intel Xeon)."]}}